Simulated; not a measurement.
{"formula": "C6H12MgO14P2", "space_group": "P-1", "property": "Seebeck coefficient against doping and temperature", "of": {"carriers": "holes"}, "method": {"name": "Boltzmann equation at a constant relaxation time, on HSE06's bands with spin–orbit coupling, as our own script fitted them to its levels and r²SCAN's", "program": "The DFT code and BoltzTraP2 26.3.1", "known_error": "In our only tests with gaps over 1 eV in r²SCAN, on three oxides and TiCoSb, whose gaps reach 2.2 eV, it fell short of all 14 measured coefficients, typically by a third. Our checks add no k-points between the lines that a note describes, so a value can occasionally be off by several times what they show, above all where many bands cross near an edge, as in a supercell."}, "notes": ["Each mass is that of one parabolic band with as many holes and the same conductivity or Seebeck coefficient.", "While one sign of carrier conducts, the coefficient depends on how the relaxation time changes with energy, and not on its length. The second set of values has scattering in proportion to the density of states, which in doped crystals missed measurements by more, nearly always falling short, and sometimes had the wrong sign.", "The highest power factor is sought among the dopings of 10¹⁷ to 10²¹ per cm³ that give the coefficient the carriers' own sign, and leave the Fermi level within 0.5 eV of the gap.", "Doping only moves the Fermi level in the static crystal's bands, which is crude at 10²¹ per cm³. Phonon drag and polarons are left out, and whether the crystal can be so doped or so heated isn't calculated.", "The remaining notes are on the crystal's structure and ground state.", "The gap in r²SCAN+rVV10 is typically 20 to 30% too narrow, by our tests."], "caution": "Some of these results are doubtful; see the notes after them.", "values": {"net_doping_per_cm3": [1e+18, 1e+19, 1e+20, 1e+21], "seebeck_coefficient_microvolt_per_K": {"300 K": [712, 513, 316, 131], "600 K": [773, 575, 377, 179], "900 K": [794, 595, 396, 195]}, "seebeck_coefficient_with_scattering_by_density_of_states_microvolt_per_K": {"300 K": [676, 477, 279, 87], "600 K": [742, 544, 346, 150], "900 K": [774, 575, 377, 178]}, "seebeck_coefficient_by_axis_microvolt_per_K": {"best conducting": {"300 K": [708, 510, 313, 127], "600 K": [768, 570, 372, 174], "900 K": [789, 590, 392, 190]}, "second": {"300 K": [718, 520, 322, 138], "600 K": [780, 582, 384, 186], "900 K": [799, 600, 402, 200]}, "third": {"300 K": [690, 492, 297, 124], "600 K": [769, 570, 372, 179], "900 K": [798, 600, 402, 203]}}, "conductivity_over_relaxation_time_1e18_per_ohm_m_s": {"300 K": [0.003, 0.03, 0.29, 2.6], "600 K": [0.0021, 0.021, 0.21, 1.9], "900 K": [0.0015, 0.015, 0.15, 1.4]}, "conductivity_over_relaxation_time_by_axis_1e18_per_ohm_m_s": {"best conducting": {"300 K": [0.0052, 0.052, 0.51, 4.4], "600 K": [0.0035, 0.035, 0.35, 3.1], "900 K": [0.0025, 0.025, 0.25, 2.3]}, "second": {"300 K": [0.0035, 0.035, 0.35, 3.1], "600 K": [0.0026, 0.026, 0.25, 2.3], "900 K": [0.002, 0.02, 0.19, 1.8]}, "third": {"300 K": [0.00026, 0.0026, 0.025, 0.19], "600 K": [0.00016, 0.0016, 0.016, 0.14], "900 K": [0.00012, 0.0012, 0.012, 0.11]}}, "fermi_level_below_the_valence_band_top_eV": {"300 K": [-0.16, -0.1, -0.04, 0.04], "600 K": [-0.37, -0.25, -0.13, 0.0], "900 K": [-0.6, -0.42, -0.24, -0.05]}, "conductivity_mass_in_electron_masses": {"300 K": [9.4, 9.4, 9.6, 11], "600 K": [14, 14, 14, 15], "900 K": [18, 18, 19, 20]}, "seebeck_mass_in_electron_masses": {"300 K": [5.4, 5.4, 5.4, 5.1], "600 K": [4.4, 4.4, 4.3, 4.0], "900 K": [3.4, 3.4, 3.4, 3.1]}, "highest_power_factor_over_relaxation_time_1e10_W_per_m_K2_s": {"300 K": 4.7, "600 K": 6.0, "900 K": 5.3}, "doping_at_that_power_factor_per_cm3": {"300 K": 6e+20, "600 K": 9e+20, "900 K": 1e+21}, "seebeck_coefficient_at_that_power_factor_microvolt_per_K": {"300 K": 168, "600 K": 189, "900 K": 198}, "gap_of_these_bands_eV": 4.72}, "structure": {"cell": {"a": 5.046, "b": 5.302, "c": 11.8, "alpha": 87.04, "beta": 88.69, "gamma": 86.47}, "sites": [["Mg", "1a", 0, 0, 0], ["H", "2i", 0.0604, 0.9954, 0.4005], ["H", "2i", 0.2127, 0.1545, 0.7996], ["H", "2i", 0.3022, 0.0626, 0.2839], ["H", "2i", 0.3783, 0.7563, 0.8361], ["H", "2i", 0.4515, 0.3053, 0.5551], ["H", "2i", 0.4408, 0.1263, 0.8883], ["C", "2i", -0.0195, 0.6417, 0.6744], ["C", "2i", 0.1358, 0.1261, 0.3364], ["C", "2i", 0.209, 0.5689, 0.5989], ["P", "2i", 0.2663, 0.4928, 0.1354], ["O", "2i", 0.0879, 0.5482, 0.2494], ["O", "2i", 0.1576, 0.2845, 0.0755], ["O", "2i", 0.2747, 0.7527, 0.0784], ["O", "2i", 0.2794, 0.0471, 0.8632], ["O", "2i", 0.2979, 0.3313, 0.6106], ["O", "2i", 0.3009, 0.7243, 0.5302], ["O", "2i", 0.4486, 0.5823, 0.8188]], "relaxed_in": "r²SCAN+rVV10", "starting_structure": "a measured one from the Crystallography Open Database"}, "ground_state": {"method": "r²SCAN+rVV10", "program": "dft", "energy_above_hull_meV_per_atom": 132, "magnetic_order": "none"}, "notes_on_the_results": {"notes": ["The holes are so heavy that they may hop rather than move in bands, which the calculation assumes.", "The bands are r²SCAN's, corrected by a fit to HSE06's own levels at 37 k-points. Near the edges the fit misses a point that is left out of it by about 1 meV, on average.", "The bands have a gap of 4.72 eV, against a gap of 3.72 eV in r²SCAN with spin–orbit coupling.", "Within 0.3 eV of their top, the valence bands have maxima at the zone-boundary point k = (0.5, 0.5, 0.5) (one valley) and at the zone-boundary point k = (0.5, 0.5, 0) (one valley, 0.07 eV lower). Here k is in the reciprocal axes of the conventional cell. Valleys with a barrier of under 15 meV between them count as one. Where two bands cross, the interpolation can make the crossing look like a valley.", "The sums count the calculated bands' states within 1.2 eV of the band edges, with BoltzTraP2's limit on the Fermi function's argument (fd._FD_XMAX) set to 60. For the second set, our script finds the mean squared velocity at each energy in bins of 0.005 meV, on up to eight randomly shifted k-meshes.", "BoltzTraP2 interpolated the bands from 820 k-points that symmetry leaves distinct, and misses further points near the edges by about 1 meV. The crystal's lattice planes lie up to 11.8 Å apart, so each k-point near a band edge was put on a line of 16 across the zone, at right angles to those planes. As a check, the sums were repeated with lines of half as many, and with a Fourier series that is smoother from one line to the next, each time with other random shifts. That changes the given tables of Seebeck coefficients and conductivities by 1% or less, with a coefficient's size taken as at least 86 μV/K and at most 500.", "The values without an axis are for grains of all orientations side by side. In so low a symmetry the axes are the conductivity's principal ones, which are found anew at each doping and temperature. It can conduct under 5% as well along the third as it does at best, so the coefficient there is of little use.", "The remaining notes are on the crystal's structure and ground state.", "Its volume ends 6% smaller than in the measured structure from which it began. The calculation leaves out thermal and zero-point expansion."]}, "run_times": {"this_property": ["r²SCAN single point, 2 runs (35 atoms): 7 s (32 k-points) and 17 s (128 k-points) on 16 vCPUs (AMD EPYC).", "r²SCAN single point with band energies, 3 runs (35 atoms, 32 k-points): from 7 s (bands at 15 k-points) to 20 s (bands at 134 k-points) on 16 vCPUs (AMD EPYC), summing to 35 s.", "r²SCAN+SOC single point with band energies, 4 runs (35 atoms, 32 k-points): from 17 s (bands at 8 k-points) to 56 s (bands at 95 k-points) on 16 vCPUs (AMD EPYC), summing to 2.3 min.", "Gaussian-process model of a hybrid's correction to the bands, 3 runs: 1 s each on 4 vCPUs (Intel Xeon), summing to 3 s.", "HSE06+SOC single point with band energies, 2 runs (35 atoms, 12 k-points, light settings): 97 s (bands at 12 k-points) and 2.1 min (bands at 18 k-points) on 16 vCPUs (AMD EPYC).", "r²SCAN+SOC single point with band energies, 7 runs (35 atoms, 32 k-points): from 37 s to 7.1 min (both of those: bands at 98 k-points) on 16 vCPUs (Intel Xeon), summing to 14 min.", "BoltzTraP2, band interpolation and Boltzmann transport, 3 runs (35 atoms, 7 bands): from 11 s (412 irreducible k-points) to 29 s (820 irreducible k-points) on 4 vCPUs (AMD EPYC), summing to 68 s.", "BoltzTraP2, band interpolation and search for valleys (35 atoms, 7 bands, 143 irreducible k-points): 2 s on 4 vCPUs (AMD EPYC).", "Together these used 5.8 vCPU-hours."]}}